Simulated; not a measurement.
{"formula": "Na6OSe2", "space_group": "P-3m1", "property": "electric field gradients and quadrupole couplings", "method": {"name": "r²SCAN", "program": "dft", "known_error": "In our tests on 74 crystals, 83 quadrupole couplings of various elements lay typically 10% from the measured ones, and within 25% four times in five, though small ones can be far off."}, "notes": ["The gradients are for atoms at rest. Vzz is the tensor's principal value of largest size. A coupling is the size of eQVzz/h, for the isotope's tabulated quadrupole moment Q (Stone, IAEA, INDC(NDS)-0833, 2021).", "The remaining notes are on the crystal's structure and ground state.", "The gap in r²SCAN is typically 20 to 30% too narrow, by our tests."], "values": {"sites": {"Na": {"Vzz_1e21_V_per_m2": -2.27, "asymmetry": 0.01, "Vzz_axis": "towards a neighbouring O", "isotope": "23Na", "quadrupole_coupling_size_MHz": 5.72, "highest_NQR_line_MHz": 2.86}, "O": {"Vzz_1e21_V_per_m2": 3.69, "asymmetry": 0.0, "isotope": "17O", "quadrupole_coupling_size_MHz": 2.29, "highest_NQR_line_MHz": 0.686}, "Se": {"Vzz_1e21_V_per_m2": 0.33, "asymmetry": 0.0}}}, "structure": {"cell": {"a": 6.583, "c": 4.783}, "sites": [["Na", "6i", 0.1728, 0.8272, 0.2268], ["O", "1a", 0, 0, 0], ["Se", "2d", "1/3", "2/3", 0.7262]], "relaxed_in": "r²SCAN", "starting_structure": "a calculated one from the Alexandria database"}, "ground_state": {"method": "r²SCAN", "program": "dft", "energy_above_hull_meV_per_atom": 47, "magnetic_order": "none"}, "notes_on_the_results": {"notes": ["Among the atoms of Na, Vzz lies along 3 different directions."]}, "run_times": {"this_property": ["r²SCAN single point with electric field gradients (9 atoms, 243 k-points): 11 s on 4 vCPUs (Intel Xeon)."]}}